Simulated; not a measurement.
{"step": "AlCl2F* → AlCl2* + F*", "face": "NiAl(110)", "about": "Part of a network of reactions for the thermal atomic layer deposition of NiAl on itself. The slab was cut from the crystal at rev-vdW-DF2's lattice (a = 2.881 Å), and is 6.2 Å thick, with its lowest 50% of atoms held and Al and Ni outermost. In rev-vdW-DF2 it had the lowest surface energy of 8 endings of 5 low-index faces that aren't polar, each in its smallest cell, at chemical potentials midway between those of the film's equilibria with its two neighbouring solids. In rev-vdW-DF2's tests of this slab with Cl, CO and an adatom, a finer k-mesh than the energies' moved an energy of adsorption by up to 0.02 eV (1.2%), a wider cell (where the site was the same) by 0.01 eV (1.1%), and more held layers by 0.04 eV (2.9%), where the percentages are of those energies' mean size.", "method": "Plane-wave PAW DFT in our DFT code. rev-vdW-DF2 made the structures and vibrations, from starts that learned potentials proposed, and r²SCAN+rVV10, optB88-vdW and RPBE are single points on those structures. optB88-vdW is close kin to rev-vdW-DF2, so their agreement shows little, and RPBE has no dispersion, so it binds large fragments too weakly. A star marks what is adsorbed. Each fragment is alone in its cell on a clean face, where a film that grows is crowded and rough. Energies are electronic, with no zero-point energy unless they say so. The slab is Al32Ni32, with its lowest 32 atoms held, in a cell of 0.94 nm² by 22.5 Å, with a dipole correction. Its k-mesh is 2×2 shifted for structures and 3×3 for energies, which are extrapolated from a Gaussian smearing of 0.2 eV. Each energy had a search for lower electronic states. rev-vdW-DF2's also tested for a magnet, and the other methods have spin only where it found one. Wavenumbers are with the slab held still, so by the reduced mass the stretch of a bond to one of its atoms is too low, by up to about half where that atom is much the lighter. Reactants and products are each at their lowest found, and apart, from runs that aren't among those timed here. Free molecules and solids were relaxed in rev-vdW-DF2 too, in cells and meshes of their own, and each method has one cutoff for them and the slab. Atoms count as bonded within 1.22 times the sum of their covalent radii plus 0.1 Å, and hollows of different stacking aren't told apart.", "search": "The learned potential PET-MAD began 18 scans and 40 guesses with the bonds half made, and refined the lowest, which it also tried at 24 other places. Another learned potential climbed from 32 copies of the lowest tops. DFT tried 3 of the lowest paths, and a lower one may exist. Moves between sites and conformers are taken to be faster than the step. One calculator jumped between all these structures, which is the likely cause of any warning on its trajectory's energy.", "known_errors": ["Against 15 barriers of small molecules on Ru, Rh, Ir and NiAl, derived from measurements (three are those of functionals that match molecular beams, one of them RPBE), the mean absolute error was 0.41 eV (46% of the mean size) in rev-vdW-DF2, 0.50 (55%) in r²SCAN+rVV10, 0.35 (39%) in optB88-vdW and 0.16 (18%) in RPBE. On average rev-vdW-DF2 put the 7 from the gas 0.56 eV (77%) too low, the 5 splittings on the surface 0.29 eV (31%) too low and the 3 recombinations 0.28 eV (22%) too high. In rev-vdW-DF2, 29 differences between them of over 0.2 eV (0.87 on average) were 58% off, and 86% had the right sign. So rev-vdW-DF2 missed our pass mark (0.2 eV and 25%, with differences under 50% off and 85% right in sign). RPBE met it. Trends between faces are barely tested. No measured case had a halogen, a precursor or a large ligand, or was on Mo or a silicide.", "In all 26 whole reactions that were checked against tabulated enthalpies (of metal halides, carbonyls and RuO₄), all four methods put the way from the gaseous precursor to the film too far uphill, by a mean 1.6 to 1.9 eV a molecule (47% to 57% of the mean size). Their spread doesn't show this error, and how it's shared among the steps is unknown.", "A random 162 steps were searched again on PET-MAD alone, about three times as hard and from another seed. In rev-vdW-DF2 its top was over 0.1 eV lower (about 14% of a typical barrier) in 24, and that much higher in 11. Only 10 of the lower ones were converged saddles that lead to the products, and those were at most 0.5 eV lower.", "As a test of the program alone, VASP made r²SCAN+rVV10 single points on the same structures for 1099 steps of smaller fragments without spin. Its barriers differed from our DFT code's by a mean 0.004 eV (0.6% of their mean size), and by at most 0.03."], "outcome": "The top is a saddle that was converged on DFT's forces, with a negative curvature along its mode. DFT relaxations from its two sides gave the structures before and after it. Those could stop at 0.05 eV/Å, so either may be a shelf and no true minimum.", "top_above_the_reactants_eV": {"rev-vdW-DF2": 0.67, "r²SCAN+rVV10": 0.75, "optB88-vdW": 0.68, "RPBE": 0.64, "range": "0.11 eV, 16% of their mean size (0.08 eV without RPBE)"}, "top_above_the_free_molecule_eV": {"rev-vdW-DF2": -1.11, "r²SCAN+rVV10": -1.24, "optB88-vdW": -1.16, "RPBE": -0.31, "range": "0.93 eV, 97% of their mean size (0.13 eV without RPBE)", "signs": "agree"}, "reaction_energy_eV": {"rev-vdW-DF2": 0.64, "r²SCAN+rVV10": 0.73, "optB88-vdW": 0.65, "RPBE": 0.54, "range": "0.19 eV, 30% of their mean size (0.09 eV without RPBE)", "signs": "agree"}, "rates": {"about": "By transition-state theory, at kT/h over the highest in free energy of the top and the two sides, with no tunnelling, diffusion or count of equivalent paths. Where two fragments meet, a constant is per site, and is to be multiplied by both coverages. The adsorbate's atoms vibrate harmonically on a rigid slab, with imaginary modes and those under 50 cm⁻¹ raised to that, which understates the entropy of what is loosely bound.", "°C": [200, 300, 400], "forward": {"rev-vdW-DF2_zero_point_change_to_the_top_eV": -0.02, "rev-vdW-DF2_prefactor_over_the_top_at_300_°C_per_s": "1.4e+13", "log10_rate_constant_per_s": {"rev-vdW-DF2": [6.2, 7.5, 8.3], "r²SCAN+rVV10": [5.3, 6.7, 7.7], "optB88-vdW": [6.1, 7.4, 8.3], "RPBE": [6.6, 7.8, 8.6], "range": [1.3, 1.1, 0.9], "range_without_RPBE": [0.9, 0.8, 0.6]}}, "backward": {"rev-vdW-DF2_zero_point_change_to_the_top_eV": 0.0, "rev-vdW-DF2_prefactor_over_the_top_at_300_°C_per_s": "1.5e+12", "log10_rate_constant_per_s": {"rev-vdW-DF2": [11.9, 11.9, 12.0], "r²SCAN+rVV10": [12.0, 12.0, 12.0], "optB88-vdW": [11.9, 11.9, 12.0], "RPBE": [11.2, 11.4, 11.5], "range": [0.8, 0.6, 0.5], "range_without_RPBE": [0.1, 0.1, 0.0]}}, "from_the_gas": {"about": "Of an ideal gas that is trapped at every collision, and then either leaves or takes this step, on 15 sites a nm².", "collisions_per_site_and_s_at_10_Pa": [7500.0, 6800.0, 6300.0], "log10_chance_per_collision": {"rev-vdW-DF2": [0.0, 0.0, 0.0], "r²SCAN+rVV10": [0.0, 0.0, 0.0], "optB88-vdW": [0.0, 0.0, 0.0], "RPBE": [-1.1, -1.5, -1.8], "range": [1.1, 1.5, 1.8], "range_without_RPBE": [0.0, 0.0, 0.0]}}}, "in_rev-vdW-DF2": {"apart": {"AlCl2F*": "Al to 2 Al and 1 Ni; Cl to 1 Al; F to 1 Al", "AlCl2*": "Al to 2 Al and 2 Ni; Cl to 1 Al", "F*": "F to 1 Al"}, "along_the_path": {"before": {"eV_against_the_top_on_the_structures_mesh": -0.67, "parting_Al1–F4_Å": 1.82, "bonded": "Al to 2 Al and 1 Ni; Cl to 1 Al; F to 1 Al"}, "top": {"eV_against_the_top_on_the_structures_mesh": 0.0, "parting_Al1–F4_Å": 3.0, "bonded": "Al to 2 Al and 2 Ni; Cl to 1 Al; F to 1 Al"}, "after": {"eV_against_the_top_on_the_structures_mesh": -0.02, "parting_Al1–F4_Å": 3.61, "bonded": "Al to 2 Al and 2 Ni; Cl to 1 Al; F to 1 Al"}}, "at_the_top": {"bonds_to_the_slab_Å": {"Al1–Ni(s)": [2.33, 2.7], "Al1–Al(s)": [2.84, 2.93], "Cl3–Al(s)": [2.58], "F4–Al(s)": [1.71]}, "own_bonds_Å": {"Al1–Cl2": 2.11, "Al1–Cl3": 2.21}, "bader_charge_e": -0.56, "bader_charges_e": {"Al1": 1.94, "Cl2": -0.8, "Cl3": -0.81, "F4": -0.89}, "work_function_eV": {"clean": 4.89, "with_it": 5.58}, "d_band_centre_of_the_bonded_atoms_when_clean_eV": -1.53, "largest_move_of_a_slab_atom_Å": 0.28, "wavenumbers_cm-1": "57i 46 53 65 93 103 126 133 208 404 526 532", "structure_Å": "Al1 0.00 0.00 1.91; Cl2 1.21 -0.72 3.48; Cl3 -2.00 0.62 2.62; F4 -0.03 3.00 1.97; Al(s) -1.96 0.87 0.06; Al(s) 1.53 -1.57 -0.03; Ni(s) 0.61 0.73 -0.21; Ni(s) -0.97 -1.46 -0.15; Al(s) -0.17 3.17 0.27"}}, "notes": ["No barrier was sought between the gas and its adsorbed state."], "run_times": ["a search for a fragment's poses with the learned potential PET-MAD (68 atoms): 428 s on 16 vCPUs (AMD EPYC).", "a search for a step's saddles with the learned potential PET-MAD (68 atoms): 1,052 s on 16 vCPUs (AMD EPYC).", "rev-vdW-DF2 search for a saddle and its ends in our DFT code, with the learned potential PET-MAD choosing the steps, 2 runs (68 atoms): 258 to 453 s each on 16 vCPUs (AMD EPYC).", "rev-vdW-DF2 relaxation of a slab in our DFT code (64 atoms): 23 s on 16 vCPUs (AMD EPYC).", "rev-vdW-DF2 single point on a slab in our DFT code, with a search for lower electronic states, 3 runs (64 to 68 atoms): 11 to 174 s each on 16 vCPUs (AMD EPYC).", "r²SCAN+rVV10 single point on a slab in our DFT code, with a search for lower electronic states, 2 runs (64 to 68 atoms): 71 to 98 s each on 16 vCPUs (AMD EPYC).", "optB88-vdW single point on a slab in our DFT code, with a search for lower electronic states, 2 runs (64 to 68 atoms): 18 to 36 s each on 16 vCPUs (AMD EPYC).", "RPBE single point on a slab in our DFT code, with a search for lower electronic states, 2 runs (64 to 68 atoms): 17 to 29 s each on 16 vCPUs (AMD EPYC).", "searches for saddles and their ends with a learned potential, and not DFT (68 atoms): 21 s on one shared H100.", "rev-vdW-DF2 force constants of an adsorbate by finite differences in our DFT code (68 atoms): 291 s on 16 vCPUs (AMD EPYC)."]}